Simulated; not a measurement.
{"formula": "MoAl3", "space_group": "C2/m", "property": "electric field gradients and quadrupole couplings", "method": {"name": "r²SCAN", "program": "our DFT code", "known_error": "In our tests on 74 crystals, 83 quadrupole couplings of various elements lay typically 10% from the measured ones, and within 25% four times in five, though small ones can be far off."}, "notes": ["The gradients are for atoms at rest. Vzz is the tensor's principal value of largest size. A coupling is the size of eQVzz/h, for the isotope's tabulated quadrupole moment Q (Stone, IAEA, INDC(NDS)-0833, 2021). A site's number counts its element's sites in the structure's order.", "The remaining notes are on the crystal's structure and ground state.", "A measured crystal that otherwise matches it is reported with a distortion to a lower symmetry, which the calculated one lacks."], "caution": "Some of these results are doubtful; see the notes after them.", "structure": {"cell": {"a": 16.374, "b": 3.585, "c": 8.345, "beta": 102.07}, "sites": [["Mo", "4i", 0.0734, 0, 0.1788], ["Mo", "4i", 0.3048, 0, 0.272], ["Al", "4i", 0.0655, 0, 0.6776], ["Al", "4i", 0.1875, 0, 0.9698], ["Al", "4i", 0.1889, 0, 0.4799], ["Al", "4i", 0.3124, 0, 0.7795], ["Al", "4i", 0.4343, 0, 0.5798], ["Al", "4i", 0.4401, 0, 0.0842]], "relaxed_in": "r²SCAN", "starting_structure": "a measured one from the Crystallography Open Database"}, "values": {"sites": {"Mo1": {"Vzz_1e21_V_per_m2": -6.18, "asymmetry": 0.67, "isotope": "95Mo", "quadrupole_coupling_size_MHz": 3.29, "highest_NQR_line_MHz": 0.918}, "Mo2": {"Vzz_1e21_V_per_m2": -9.57, "asymmetry": 0.74, "isotope": "95Mo", "quadrupole_coupling_size_MHz": 5.09, "highest_NQR_line_MHz": 1.41}, "Al1": {"Vzz_1e21_V_per_m2": -2.92, "asymmetry": 0.93, "Vzz_axis": "at 75° to its shortest bond (to Al)", "isotope": "27Al", "quadrupole_coupling_size_MHz": 10.3, "highest_NQR_line_MHz": 2.77}, "Al2": {"Vzz_1e21_V_per_m2": -1.69, "asymmetry": 0.14, "Vzz_axis": "at 86° to its shortest bond (to Al)", "isotope": "27Al", "quadrupole_coupling_size_MHz": 5.98, "highest_NQR_line_MHz": 1.79}, "Al3": {"Vzz_1e21_V_per_m2": -1.53, "asymmetry": 0.19, "Vzz_axis": "at 87° to its shortest bond (to Al)", "isotope": "27Al", "quadrupole_coupling_size_MHz": 5.42, "highest_NQR_line_MHz": 1.62}, "Al4": {"Vzz_1e21_V_per_m2": 4.38, "asymmetry": 0.0, "Vzz_axis": "along c", "isotope": "27Al", "quadrupole_coupling_size_MHz": 15.5, "highest_NQR_line_MHz": 4.66}, "Al5": {"Vzz_1e21_V_per_m2": -1.24, "asymmetry": 0.3, "Vzz_axis": "at 81° to its shortest bond (to Al)", "isotope": "27Al", "quadrupole_coupling_size_MHz": 4.41, "highest_NQR_line_MHz": 1.3}, "Al6": {"Vzz_1e21_V_per_m2": -0.78, "asymmetry": 0.1, "Vzz_axis": "towards a neighbouring Al", "isotope": "27Al", "quadrupole_coupling_size_MHz": 2.76, "highest_NQR_line_MHz": 0.827}}}, "ground_state": {"method": "r²SCAN", "program": "our DFT code", "energy_above_hull_meV_per_atom": 0, "magnetic_order": "none"}, "notes_on_the_results": {"notes": ["By Löwdin's projections, Al1's p orbital along the axis of Vzz holds 0.79 electrons, and the two across it 0.63 each on average; Al2's p orbital along the axis of Vzz holds 0.80 electrons, and the two across it 0.70 each on average; Al4's p orbital along the axis of Vzz holds 0.53 electrons, and the two across it 0.73 each on average. These counts move charge from anions to cations, so they compare only between sites with like neighbours, and to about 0.03 electron. So small an imbalance says little about the gradient.", "At Mo1 and Mo2, a coarser mesh of k-points may change the gradient by up to a quarter, or by 0.04 × 10²¹ V/m² where it is small.", "Where the asymmetry is near 1, Vzz's sign and axis say little.", "The remaining notes are on the crystal's structure and ground state.", "The crystal's relaxation began in space group Cm with 16 atoms in the primitive cell, and ended within 0.03 Å of the higher symmetry of space group C2/m.", "An estimate puts this formula's other structure higher. It rests on a stored DFT result in VASP's r²SCAN, shifted by a fit to the scale of our DFT code's r²SCAN. Only the shift depends on a structure that a learned potential relaxed.", "The ground state's bands, in r²SCAN, touch or overlap only slightly, and that functional can close a real gap."]}, "run_times": {"this_property": ["Our DFT code, r²SCAN single point with electric field gradients, 2 runs (16 atoms): 11 s (864 k-points) and 21 s (450 k-points) on 16 vCPUs.", "Our DFT code, r²SCAN single point (16 atoms, 450 k-points): 12 s on 16 vCPUs (AMD EPYC).", "Together these used 12 vCPU-minutes."]}}